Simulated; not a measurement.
{"formula": "KPO3", "space_group": "P2_1/c", "property": "effective masses", "method": {"name": "r²SCAN without spin–orbit coupling or phonons, as the bare bands' conductivity masses, averaged over each edge's carriers at 300 K", "program": "The DFT code and BoltzTraP2 26.3.1", "known_error": "We have no test on bands as narrow as its holes', whose masses depend strongly on the functional, and whose real carriers often hop as small polarons, while in our tests the electrons' masses of 12 semiconductors were 8% off HSE06's."}, "notes": ["A carrier's mass is the harmonic mean over directions.", "The distance to the next band is the least at one k-point, among the states within 0.1 eV of the edge.", "A density-of-states mass gives the effective density of states at 300 K, and can lie under the conductivity mass where a band isn't parabolic.", "Values are capped at 50 mₑ. A heavier mass is only rough, and the interpolation's noise can make it far too light.", "Coordinates of k are in the reciprocal axes of the conventional cell.", "The remaining notes are on the crystal's structure and ground state.", "The gap in r²SCAN is typically 20 to 30% too narrow, by our tests."], "caution": "Some of these results are doubtful; see the notes after them.", "structure": {"cell": {"a": 7.371, "b": 11.976, "c": 11.913, "beta": 114.96}, "sites": [["K", "4e", 0.0746, 0.1425, 0.4198], ["K", "4e", 0.2282, 0.082, 0.8784], ["K", "4e", 0.3056, 0.744, 0.9002], ["P", "4e", 0.2495, 0.171, 0.1769], ["P", "4e", 0.2825, 0.5715, 0.6541], ["P", "4e", 0.3914, 0.5549, 0.1638], ["O", "4e", 0.1037, 0.2379, 0.2045], ["O", "4e", 0.1526, 0.6617, 0.6644], ["O", "4e", 0.1614, 0.045, 0.1437], ["O", "4e", 0.2727, 0.5484, 0.0278], ["O", "4e", 0.2846, 0.5737, 0.2439], ["O", "4e", 0.3175, 0.2096, 0.0824], ["O", "4e", 0.36, 0.5768, 0.5576], ["O", "4e", 0.439, 0.1505, 0.3094], ["O", "4e", 0.4678, 0.5553, 0.79]], "relaxed_in": "r²SCAN", "starting_structure": "a measured one from the Crystallography Open Database"}, "values": {"electron_mass_mₑ": 0.55, "electron_masses_by_direction_mₑ": {"at 2° from [10−1]": 0.58, "across that direction": 0.53}, "electron_density_of_states_mass_mₑ": 0.55, "effective_density_of_conduction_states_at_300_K_per_cm3": 1e+19, "conduction_bottom_at": "Γ", "distance_to_the_next_conduction_band_eV": 0.93, "hole_mass_mₑ": 39, "hole_masses_by_direction_mₑ": {"at 5° from c": 22, "along b": 49, "at 5° from the normal to the bc plane": "over 50"}, "hole_density_of_states_mass_mₑ": 19, "effective_density_of_valence_states_at_300_K_per_cm3": 2.1e+21, "valence_top_at": "zone-boundary point k = (0.5, 0, 0)", "distance_to_the_next_valence_band_eV": 0.0}, "ground_state": {"method": "r²SCAN", "program": "dft", "energy_above_hull_meV_per_atom": 0, "magnetic_order": "none"}, "notes_on_the_results": {"notes": ["The valence band comes within 0.02 eV of its top at Γ too.", "Holes, whose edge lies at the zone-boundary point k = (0.5, 0, 0): 21.6 mₑ at 5° from c, 49.4 along b and 100 at 5° from the normal to the bc plane, with a harmonic mean of 39.2. Their band comes within 0.02 eV of that edge at Γ, where the gap counts as direct. Their density-of-states mass, with all bands and valleys, is 19.0 mₑ. At the edge's own wavevector, the next band lies 0.02 eV lower. Among the states within 0.1 eV of the edge, that vertical distance falls to zero.", "The interpolation failed our checks on a uniform k-mesh of 60 points, so these masses are from one of 160, with any finer points near the band edges.", "A check of the slopes at some points suggests that the interpolation makes the holes about 11% too heavy."]}, "run_times": {"this_property": ["r²SCAN single point with band energies, 15 runs (60 atoms, 12 k-points): from 11 s (bands at 1 k-point) to 3.4 min (bands at 320 k-points) on 16 vCPUs, summing to 28 min.", "BoltzTraP2, band interpolation and Boltzmann transport (60 atoms, 18 bands, 346 irreducible k-points): 9 s on 4 vCPUs (Intel Xeon).", "BoltzTraP2, band interpolation and Boltzmann transport (60 atoms, 18 bands, 1,085 irreducible k-points): 29 s on 32 vCPUs (Intel Xeon).", "Together these used 7.7 vCPU-hours."]}}